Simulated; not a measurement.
{"material": "amorphous Ge₃₅As₃₀Se₃₅", "family": "selector and phase-change alloys", "design": {"base": "As", "second": "Se", "second_percent": 35, "third": "Ge", "third_percent": 35, "fourth": null, "fourth_percent": 0}, "nominal_atomic_percent": {"As": 30.0, "Ge": 35.0, "Se": 35.0}, "method": "One cell of this glass, which learned potentials quenched from the melt and DFT then relaxed. One cell's values scatter about the glass's. The melts were cooled under a load, which was chosen to bring six trial glasses near their measured densities. So fast a quench leaves more disorder than a real glass has, and the composition may really crystallise or unmix. VASP then calculated the cells in r²SCAN+rVV10 at one k-point, without spin. A cell counts as relaxed if no force is over 0.15 eV/Å. A learned potential proposes how the ions follow a strain or a field, and directions in which it slides are pinned. That can leave one cell's modulus a fifth too high. The moduli are Voigt's averages, an upper bound. Neighbours are counted within 0.4 Å of the sum of their covalent radii but not across four-membered rings, and their means are over the atoms. The mean bond length averages each kind of bond's median. The formation energy is from the elements' crystals and molecules, whose runs had their own cutoff and k-meshes, with no correction. The electrons' responses are plain r²SCAN's. The spectrum is of independent electrons on a finer mesh, with the empty bands raised by HSE06's shift. Tauc's line is fitted where α is 100,000 to 400,000 per cm. The index is at 1550 nm, from that spectrum alone. The index leaves out the defects' absorption, below the Tauc gap or under 0.25 eV in r²SCAN. A nearly gapless cell's index can be a fifth from the others'.", "check_against_measurements": {"summary": "Against measurements on chalcogenide films and glasses, this method's mean error, and its root-mean-square error in a change, were: density 3% low and 4% (32 cases, and 1 with no value); Young's modulus 14% low and 20% (32 cases); index 7% high and 11% (18 cases); dielectric constant κ 4% high and 24% (8 cases, and 2 with no value); Tauc gap 22% low and 29% (27 cases). Over amorphous materials of all sorts, they were 1% high and 2% for 50 bond lengths, and 1% high and 13% for 53 coordination numbers. Between like materials the Tauc gap did no better than predicting no change. There were too few cases to judge dielectric constant κ. No formation energy or thermal conductivity was compared.", "properties": {"density": {"bar": "met", "least_change_taken_as_resolved": "10%"}, "Young's modulus": {"bar": "missed, with an error in a change of 20%, against a bar of 13% and 44% for predicting no change", "least_change_taken_as_resolved": "22%"}, "refractive index": {"bar": "missed, with an error in a change of 11%, against a bar of 3.5% and 22% for predicting no change", "least_change_taken_as_resolved": "13%"}, "mean bond length": {"bar": "missed, with an error in a change of 2.7% among films, against a bar of 2% and 22% for predicting no change", "least_change_taken_as_resolved": "4%"}, "mean coordination number": {"bar": "missed, with an error in a change of 13% (15% among films), against a bar of 10% and 69% for predicting no change", "least_change_taken_as_resolved": "17%"}}, "failed": {"Tauc gap, between like materials": "an error in a change of 29%, against a bar of 9% and 24% for predicting no change"}}, "atoms_in_the_cell": {"As": 30, "Ge": 35, "Se": 35}, "density_g_per_cm3": 4.765, "youngs_modulus_gpa": 34.444, "mean_coordination": 3.02, "mean_bond_length_angstrom": 2.47, "formation_energy_ev_per_atom": -0.043, "static_dielectric_constant": 15.47, "refractive_index": 3.589, "tauc_gap_ev": 0.799, "bulk_modulus_gpa": 24.541, "shear_modulus_gpa": 13.603, "electronic_dielectric_constant": 11.264, "hse06_gap_between_levels_at_gamma_ev": 1.004, "failures": [], "structure_from_the_learned_potential": {"cubic_cell_side_angstrom": 13.723, "positions_angstrom": {"As": [[9.962, 3.676, 5.293], [8.458, 13.551, 9.349], [3.512, 9.068, 9.92], [13.49, 9.701, 8.92], [9.334, 2.066, 7.051], [9.878, 9.456, 4.596], [1.035, 8.042, 12.302], [13.336, 9.275, 2.96], [12.093, 6.015, 4.528], [5.575, 12.86, 11.192], [11.564, 0.951, 7.103], [10.425, 2.032, 3.422], [3.479, 7.503, 11.894], [11.883, 8.135, 9.919], [5.54, 12.644, 1.872], [6.354, 7.071, 2.52], [1.363, 10.01, 10.836], [4.181, 12.936, 3.956], [13.054, 2.523, 6.011], [12.971, 7.509, 6.307], [11.079, 6.969, 7.804], [9.934, 1.405, 10.563], [6.78, 1.059, 1.898], [13.06, 0.013, 10.359], [9.637, 3.404, 9.11], [0.065, 6.625, 10.43], [10.296, 7.356, 3.339], [9.97, 12.131, 8.011], [7.194, 12.14, 12.987], [12.804, 1.517, 3.797]], "Ge": [[5.846, 12.495, 5.75], [8.044, 6.512, 0.789], [13.655, 6.825, 2.786], [1.69, 12.869, 10.571], [8.136, 6.469, 4.102], [4.571, 5.528, 8.911], [12.235, 9.547, 5.158], [8.215, 10.353, 7.854], [2.856, 0.29, 7.662], [2.429, 6.506, 2.504], [5.215, 4.546, 1.183], [1.527, 3.358, 9.154], [8.638, 11.832, 11.087], [5.221, 2.152, 0.201], [12.598, 3.97, 1.007], [7.858, 5.711, 8.53], [3.438, 12.83, 12.422], [6.683, 9.234, 1.242], [1.811, 10.01, 3.652], [6.397, 1.882, 5.733], [5.323, 10.404, 11.022], [10.813, 12.761, 5.59], [8.433, 0.326, 0.273], [10.877, 0.422, 0.928], [12.02, 11.628, 9.523], [4.848, 9.277, 13.147], [12.123, 4.93, 11.198], [1.743, 5.316, 5.94], [4.242, 7.912, 5.433], [13.165, 11.552, 1.883], [11.951, 13.075, 12.535], [8.294, 2.06, 12.291], [1.794, 1.503, 5.652], [9.398, 8.49, 6.786], [8.687, 4.518, 13.104]], "Se": [[2.351, 9.545, 5.858], [3.088, 1.002, 0.075], [2.869, 3.367, 6.954], [7.83, 4.104, 4.129], [10.895, 12.019, 2.151], [7.455, 7.149, 6.319], [11.992, 3.847, 9.056], [5.329, 0.291, 7.554], [0.461, 3.079, 2.509], [2.855, 1.338, 9.845], [6.106, 7.123, 9.697], [6.143, 4.014, 8.003], [10.42, 3.918, 1.943], [8.66, 8.698, 0.016], [6.064, 10.368, 6.779], [3.393, 8.735, 2.382], [7.68, 9.781, 10.184], [12.708, 3.034, 12.553], [7.79, 13.545, 5.01], [12.82, 6.302, 0.641], [1.381, 12.314, 3.115], [2.375, 11.83, 8.485], [6.05, 2.207, 11.616], [10.824, 10.977, 11.644], [3.135, 10.853, 0.006], [12.941, 11.571, 6.11], [4.363, 1.564, 4.162], [7.124, 11.065, 2.744], [3.133, 4.66, 10.548], [2.913, 5.312, 0.547], [6.363, 5.575, 12.86], [0.077, 11.806, 13.37], [3.051, 6.83, 7.509], [9.965, 5.929, 11.582], [3.625, 5.496, 4.285]]}}, "structure_relaxed_by_dft": {"cubic_cell_side_angstrom": 13.808, "positions_angstrom": {"As": [[10.05, 3.735, 5.463], [8.711, 13.498, 9.311], [3.573, 9.12, 9.964], [13.699, 9.848, 9.003], [9.513, 2.013, 7.16], [9.983, 9.627, 4.682], [1.103, 8.044, 12.334], [13.399, 9.274, 2.966], [12.09, 6.124, 4.659], [5.764, 12.878, 11.286], [11.815, 1.082, 7.312], [10.442, 2.1, 3.592], [3.563, 7.502, 11.885], [12.023, 8.319, 9.994], [5.622, 12.653, 1.809], [6.416, 6.997, 2.558], [1.471, 10.077, 10.948], [4.136, 12.927, 3.797], [13.179, 2.638, 5.999], [13.01, 7.626, 6.403], [11.087, 7.252, 7.912], [10.069, 1.348, 10.606], [6.881, 1.011, 1.917], [13.3, 0.081, 10.567], [9.643, 3.379, 9.223], [0.052, 6.671, 10.461], [10.345, 7.513, 3.464], [10.356, 12.032, 8.173], [7.402, 12.141, 13.054], [12.872, 1.573, 3.794]], "Ge": [[5.594, 12.259, 5.739], [8.013, 6.484, 0.728], [13.713, 6.794, 2.87], [1.867, 13.11, 10.678], [8.204, 6.572, 4.215], [4.677, 5.602, 8.865], [12.357, 9.686, 5.193], [7.955, 10.816, 7.84], [2.808, 0.348, 7.672], [2.413, 6.422, 2.538], [5.157, 4.434, 1.277], [1.544, 3.433, 9.145], [8.793, 11.813, 11.099], [5.293, 2.112, 0.212], [12.458, 4.091, 1.036], [7.933, 5.7, 8.378], [3.617, 12.858, 12.492], [6.631, 9.163, 1.281], [1.798, 10.018, 3.571], [6.467, 1.556, 5.593], [5.466, 10.412, 11.049], [10.979, 12.962, 5.869], [8.544, 0.318, 0.269], [10.978, 0.426, 0.949], [12.305, 11.808, 9.664], [4.911, 9.291, 13.182], [12.061, 5.085, 11.246], [1.847, 5.453, 5.926], [4.396, 8.345, 5.54], [13.182, 11.56, 1.896], [12.097, 13.192, 12.672], [8.421, 2.02, 12.34], [1.717, 1.597, 5.672], [9.37, 8.899, 6.967], [8.747, 4.521, 13.136]], "Se": [[2.263, 9.671, 5.815], [3.184, 0.933, 0.052], [2.875, 3.41, 6.968], [7.869, 4.207, 4.447], [10.898, 12.066, 2.11], [7.508, 7.411, 6.354], [11.969, 4.001, 9.104], [5.276, 0.153, 7.442], [0.315, 3.203, 2.47], [2.98, 1.437, 9.855], [6.307, 7.019, 9.785], [6.125, 4.086, 7.821], [10.301, 3.946, 2.057], [8.631, 8.674, 13.807], [5.467, 10.254, 7.053], [3.296, 8.686, 2.26], [7.759, 9.784, 10.191], [12.445, 3.16, 12.653], [7.7, 13.179, 5.179], [12.767, 6.418, 0.712], [1.381, 12.326, 3.054], [2.283, 11.995, 8.574], [6.164, 2.177, 11.698], [11.002, 11.083, 11.738], [3.205, 10.892, 13.777], [13.131, 11.729, 6.048], [4.44, 1.441, 4.033], [7.03, 10.983, 2.826], [3.17, 4.788, 10.486], [2.891, 5.248, 0.534], [6.37, 5.387, 12.974], [0.112, 11.888, 13.499], [3.233, 7.005, 7.485], [9.875, 6.047, 11.575], [3.608, 5.288, 4.212]]}}, "run_times": ["melt and quench on a learned NEP in LAMMPS, and an anneal on PET-MAD-S 1.6, 6 runs (100 atoms): 912 to 1,420 s each on 4 vCPUs (AMD EPYC).", "r²SCAN+rVV10 relaxation in VASP, 6 runs (100 atoms): 367 to 1,261 s each on 16 vCPUs (AMD EPYC, Intel Xeon).", "r²SCAN response to a field in VASP, with no result: 5,042 s on 16 vCPUs (AMD EPYC).", "r²SCAN+rVV10 elastic constants in VASP, 6 runs (100 atoms): 660 to 935 s each on 16 vCPUs (AMD EPYC, Intel Xeon).", "HSE06 levels in VASP, 4 runs (100 atoms): 119 to 223 s each on 16 vCPUs (AMD EPYC, Intel Xeon).", "r²SCAN optical spectrum in VASP, 4 runs (100 atoms): 542 to 663 s each on 16 vCPUs (AMD EPYC, Intel Xeon).", "r²SCAN response to a field in VASP, 3 runs (100 atoms): 1,212 to 2,879 s each on 16 vCPUs (AMD EPYC, Intel Xeon).", "r²SCAN+rVV10 force constants in VASP, 3 runs (100 atoms): 396 to 554 s each on 16 vCPUs (AMD EPYC, Intel Xeon)."]}